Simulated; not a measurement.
{"formula": "Cs2YbBr2F2", "space_group": "I4/mmm", "property": "band gap", "method": {"name": "HSE06, without phonons or spin–orbit coupling, but for the values that name the coupling", "program": "dft", "known_error": "In our tests on two compounds of divalent ytterbium, HSE06's gap without spin–orbit coupling was 0.3 and 0.85 eV narrower than the measured one."}, "notes": ["The change that spin–orbit coupling makes to the gap is from HSE06 made self-consistent with it.", "HSE06 puts ytterbium's filled 4f levels too high, so a gap that starts from them is too narrow, and far too narrow with the coupling.", "The remaining notes are on the crystal's structure and ground state.", "r²SCAN binds trivalent Yb too weakly, by about 0.6 eV for each Yb atom beyond its usual error, and divalent YbCl₂ by 0.4, in our tests against measurement.", "r²SCAN puts ytterbium's filled 4f states too high, so the real gap may be much wider than r²SCAN's.", "The ground state's two gaps alone don't show whether spin–orbit coupling has inverted the bands."], "values": {"band_gap_eV": 2.91, "gap_type": "direct", "valence_top_at": "Γ", "conduction_bottom_at": "Γ", "least_direct_gap_eV": 2.91, "band_gap_with_spin_orbit_eV": 2.26, "least_direct_gap_with_spin_orbit_eV": 2.26}, "structure": {"cell": {"a": 4.787, "c": 17.264}, "sites": [["Cs", "4e", 0, 0, 0.3763], ["Yb", "2a", 0, 0, 0], ["Br", "4e", 0, 0, 0.1672], ["F", "4c", 0, 0.5, 0]], "relaxed_in": "r²SCAN+rVV10", "starting_structure": "a calculated one from the Open Quantum Materials Database"}, "ground_state": {"method": "r²SCAN+rVV10", "program": "dft", "energy_above_hull_meV_per_atom": 117, "band_gap_eV": 0.59, "band_gap_with_spin_orbit_eV": 0.09, "magnetic_order": "none"}, "run_times": {"this_property": ["HSE06 single point with band energies (7 atoms, 72 k-points, bands at 1 k-point): 36 s on 16 vCPUs (Intel Xeon).", "HSE06+SOC single point (7 atoms, 72 k-points): 98 s on 16 vCPUs (AMD EPYC).", "Together these used 36 vCPU-minutes."]}}